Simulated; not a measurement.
{"material": "amorphous HfMgO₃ on 4H-SiC", "family": "amorphous insulators on GaN and silicon carbide", "design": {"channel": "4H-SiC", "host": "Hf", "guest": "Mg", "share": 0.5, "nitrogen": 0}, "what": "one periodic stack of partly crystallised HfMgO₃ and 4H-SiC(0001), with two interfaces", "formula": "Hf21Mg21C120H24O75Si120", "method": "Quenched from the melt with the learned potential PET-MAD, and partly relaxed in r²SCAN with the channel's inner planes held. The barriers use this stack's line-up, HSE06 edges for the channel, and dielectric-dependent PBE0 edges for the vibrating glass. The channel is two mirrored halves, whose backs are capped with hydrogen and face each other across a gap.", "check_against_measurements": {"summary": "Barriers for holes were compared with 18 photoemission values from three groups, mostly of simple oxides on GaN. A change of insulator within one group's values was 0.63 eV off, against 1.03 eV for predicting no change, but among the metal oxides alone it was hardly better than predicting no change. Barriers for electrons failed the same check (1.6 eV off, no better than no change), and oxynitrides, the interface's own dipole and the other properties are unchecked.", "properties": {"barrier for holes": {"bar": "missed, with an error in a change of 0.63 eV, where 0.5 was allowed and predicting no change gives 1.03", "least_change_taken_as_resolved": "0.65 eV"}}, "failed": {"barrier for electrons": "an error in a change of 1.63 eV, against a bar of 0.50 and 1.60 for predicting no change"}}, "known_limit": "Against 12 measured cases on GaN and SiC, ten of this method's conduction edges were within about 0.8 eV, as often high as low. MgO's was about 3 eV too low, and that of an oxide of Al and Ti 1.5 eV too high. So a change in the barrier for electrons between insulators was no better than predicting none.", "caveats": ["By our own rule, a cell is partly crystallised if its cations' strongest Bragg peak is over half a perfect crystal's. Glassy ones have 0.15 to 0.4 of it, and some lie between.", "The hybrid's gaps of these glasses can miss those of real films by about 2 eV either way. Silica's is 9.9 eV against a measured 8.9 (Afanas'ev and Stesmans, 2000), and MgO's barriers on GaN are 2.3 eV for holes and 0.1 for electrons, against a measured 1.2 and 2.8 (Supardan and colleagues, 2019)."], "against_photoemission": "This very pair wasn't compared. In the check's Al₂Hf₂O₇ on 4H-SiC, the insulator's conduction edge over the channel's valence edge is 0.24 eV below one group's measured value, and the barrier for holes is 1.01 eV above one group's measured value. In the check's HfO₂ on 4H-SiC, the insulator's conduction edge over the channel's valence edge is 0.23 eV above one group's measured value, and the barrier for holes is 0.57 eV above one group's measured value. This design may miss by another amount.", "quench_ps": 13.8, "partly_crystallised": true, "strongest_bragg_peak_of_the_cations": 0.52, "barriers_ev": {"electrons": 0.418, "holes": 2.61}, "r2scan_gap_at_one_k_point_ev": 2.841, "largest_force_left_ev_angstrom": 0.756, "structure_from_learned_potential": {"lattice_angstrom": [[9.228, 5.328, 0.0], [-9.228, 5.328, 0.0], [0.0, 0.0, 45.182]], "sites_fractional": [["Si", 0.9938, 0.4998, 0.6072], ["Si", 0.1644, 0.8345, 0.6071], ["Si", 0.9952, 0.9983, 0.6072], ["Si", 0.1634, 0.3337, 0.606], ["Si", 0.3302, 0.6684, 0.6067], ["Si", 0.3323, 0.1678, 0.6067], ["Si", 0.4972, 0.5016, 0.6063], ["Si", 0.6621, 0.832, 0.6065], ["Si", 0.496, 0.0031, 0.6064], ["Si", 0.6636, 0.3336, 0.6091], ["Si", 0.8299, 0.6681, 0.6073], ["Si", 0.832, 0.1683, 0.6064], ["C", 0.1631, 0.6667, 0.5932], ["C", 0.3306, 0.0016, 0.5925], ["C", 0.1638, 0.166, 0.5934], ["C", 0.3303, 0.5012, 0.5927], ["C", 0.4971, 0.835, 0.5931], ["C", 0.4984, 0.3343, 0.5934], ["C", 0.6634, 0.6673, 0.5926], ["C", 0.83, 0.9995, 0.5931], ["C", 0.6648, 0.1682, 0.5932], ["C", 0.8284, 0.5001, 0.5936], ["C", 0.9979, 0.834, 0.593], ["C", 0.9977, 0.3342, 0.5925], ["Si", 0.1658, 0.6665, 0.5511], ["Si", 0.3329, 0.0004, 0.5508], ["Si", 0.1661, 0.1662, 0.551], ["Si", 0.3327, 0.5003, 0.5508], ["Si", 0.4996, 0.8337, 0.5509], ["Si", 0.5002, 0.3334, 0.5512], ["Si", 0.6662, 0.6667, 0.5508], ["Si", 0.8327, 0.9997, 0.551], ["Si", 0.6664, 0.1672, 0.5512], ["Si", 0.8321, 0.4998, 0.5514], ["Si", 0.9997, 0.8334, 0.5511], ["Si", 0.9996, 0.3336, 0.5508], ["C", 0.1667, 0.5, 0.537], ["C", 0.3333, 0.8333, 0.537], ["C", 0.1667, 1.0, 0.537], ["C", 0.3333, 0.3333, 0.537], ["C", 0.5, 0.6667, 0.537], ["C", 0.5, 0.1667, 0.537], ["C", 0.6667, 0.5, 0.537], ["C", 0.8333, 0.8333, 0.537], ["C", 0.6667, 1.0, 0.537], ["C", 0.8333, 0.3333, 0.537], ["C", 0.0, 0.6667, 0.537], ["C", 0.0, 0.1667, 0.537], ["Si", 0.1667, 0.5, 0.4951], ["Si", 0.3333, 0.8333, 0.4951], ["Si", 0.1667, 1.0, 0.4951], ["Si", 0.3333, 0.3333, 0.4951], ["Si", 0.5, 0.6667, 0.4951], ["Si", 0.5, 0.1667, 0.4951], ["Si", 0.6667, 0.5, 0.4951], ["Si", 0.8333, 0.8333, 0.4951], ["Si", 0.6667, 1.0, 0.4951], ["Si", 0.8333, 0.3333, 0.4951], ["Si", 0.0, 0.6667, 0.4951], ["Si", 0.0, 0.1667, 0.4951], ["C", 0.1667, 0.6667, 0.4811], ["C", 0.3333, 0.0, 0.4811], ["C", 0.1667, 0.1667, 0.4811], ["C", 0.3333, 0.5, 0.4811], ["C", 0.5, 0.8333, 0.4811], ["C", 0.5, 0.3333, 0.4811], ["C", 0.6667, 0.6667, 0.4811], ["C", 0.8333, 0.0, 0.4811], ["C", 0.6667, 0.1667, 0.4811], ["C", 0.8333, 0.5, 0.4811], ["C", 0.0, 0.8333, 0.4811], ["C", 0.0, 0.3333, 0.4811], ["Si", 0.1667, 0.6667, 0.4393], ["Si", 0.3333, 0.0, 0.4393], ["Si", 0.1667, 0.1667, 0.4393], ["Si", 0.3333, 0.5, 0.4393], ["Si", 0.5, 0.8333, 0.4393], ["Si", 0.5, 0.3333, 0.4393], ["Si", 0.6667, 0.6667, 0.4393], ["Si", 0.8333, 0.0, 0.4393], ["Si", 0.6667, 0.1667, 0.4393], ["Si", 0.8333, 0.5, 0.4393], ["Si", 0.0, 0.8333, 0.4393], ["Si", 0.0, 0.3333, 0.4393], ["C", 1.0, 0.5, 0.4255], ["C", 0.1667, 0.8333, 0.4255], ["C", 0.0, 0.0, 0.4255], ["C", 0.1667, 0.3333, 0.4255], ["C", 0.3333, 0.6667, 0.4255], ["C", 0.3333, 0.1667, 0.4255], ["C", 0.5, 0.5, 0.4255], ["C", 0.6667, 0.8333, 0.4255], ["C", 0.5, 1.0, 0.4255], ["C", 0.6667, 0.3333, 0.4255], ["C", 0.8333, 0.6667, 0.4255], ["C", 0.8333, 0.1667, 0.4255], ["Si", 1.0, 0.5, 0.3836], ["Si", 0.1667, 0.8333, 0.3836], ["Si", 0.0, 0.0, 0.3836], ["Si", 0.1667, 0.3333, 0.3836], ["Si", 0.3333, 0.6667, 0.3836], ["Si", 0.3333, 0.1667, 0.3836], ["Si", 0.5, 0.5, 0.3836], ["Si", 0.6667, 0.8333, 0.3836], ["Si", 0.5, 1.0, 0.3836], ["Si", 0.6667, 0.3333, 0.3836], ["Si", 0.8333, 0.6667, 0.3836], ["Si", 0.8333, 0.1667, 0.3836], ["C", 0.1667, 0.6667, 0.3697], ["C", 0.3333, 0.0, 0.3697], ["C", 0.1667, 0.1667, 0.3697], ["C", 0.3333, 0.5, 0.3697], ["C", 0.5, 0.8333, 0.3697], ["C", 0.5, 0.3333, 0.3697], ["C", 0.6667, 0.6667, 0.3697], ["C", 0.8333, 0.0, 0.3697], ["C", 0.6667, 0.1667, 0.3697], ["C", 0.8333, 0.5, 0.3697], ["C", 0.0, 0.8333, 0.3697], ["C", 0.0, 0.3333, 0.3697], ["H", 0.1667, 0.6667, 0.346], ["H", 0.3333, 0.0, 0.346], ["H", 0.1667, 0.1667, 0.346], ["H", 0.3333, 0.5, 0.346], ["H", 0.5, 0.8333, 0.346], ["H", 0.5, 0.3333, 0.346], ["H", 0.6667, 0.6667, 0.346], ["H", 0.8333, 0.0, 0.346], ["H", 0.6667, 0.1667, 0.346], ["H", 0.8333, 0.5, 0.346], ["H", 0.0, 0.8333, 0.346], ["H", 0.0, 0.3333, 0.346], ["Si", 0.0008, 0.5016, 0.9998], ["Si", 0.1686, 0.8349, 0.9992], ["Si", 0.0053, 0.0045, 0.9999], ["Si", 0.1713, 0.3373, 0.9996], ["Si", 0.3358, 0.6712, 0.998], ["Si", 0.3363, 0.1716, 0.9996], ["Si", 0.5039, 0.508, 0.0], ["Si", 0.6701, 0.8379, 0.9991], ["Si", 0.5021, 0.002, 0.0026], ["Si", 0.6668, 0.3341, 0.0005], ["Si", 0.8357, 0.6689, 0.0005], ["Si", 0.8331, 0.1667, 0.9998], ["C", 0.1674, 0.6684, 0.0133], ["C", 0.3336, 0.0028, 0.0137], ["C", 0.1699, 0.1693, 0.0139], ["C", 0.3357, 0.5046, 0.0134], ["C", 0.5031, 0.8353, 0.0142], ["C", 0.5022, 0.3372, 0.0135], ["C", 0.671, 0.6718, 0.014], ["C", 0.8376, 0.0033, 0.0135], ["C", 0.6694, 0.1703, 0.0145], ["C", 0.8329, 0.5008, 0.0138], ["C", 0.0023, 0.8358, 0.0133], ["C", 0.0012, 0.3342, 0.0128], ["Si", 0.167, 0.667, 0.0552], ["Si", 0.3327, 0.0002, 0.0557], ["Si", 0.1672, 0.1671, 0.0557], ["Si", 0.3336, 0.5011, 0.0553], ["Si", 0.5004, 0.8329, 0.0556], ["Si", 0.5002, 0.3339, 0.0556], ["Si", 0.6673, 0.6677, 0.0557], ["Si", 0.8341, 0.0005, 0.0555], ["Si", 0.6675, 0.1676, 0.0562], ["Si", 0.833, 0.5001, 0.0558], ["Si", 0.0004, 0.8337, 0.0555], ["Si", 0.0004, 0.3335, 0.0552], ["C", 0.1667, 0.5, 0.0695], ["C", 0.3333, 0.8333, 0.0695], ["C", 0.1667, 1.0, 0.0695], ["C", 0.3333, 0.3333, 0.0695], ["C", 0.5, 0.6667, 0.0695], ["C", 0.5, 0.1667, 0.0695], ["C", 0.6667, 0.5, 0.0695], ["C", 0.8333, 0.8333, 0.0695], ["C", 0.6667, 1.0, 0.0695], ["C", 0.8333, 0.3333, 0.0695], ["C", 0.0, 0.6667, 0.0695], ["C", 0.0, 0.1667, 0.0695], ["Si", 0.1667, 0.5, 0.1115], ["Si", 0.3333, 0.8333, 0.1115], ["Si", 0.1667, 1.0, 0.1115], ["Si", 0.3333, 0.3333, 0.1115], ["Si", 0.5, 0.6667, 0.1115], ["Si", 0.5, 0.1667, 0.1115], ["Si", 0.6667, 0.5, 0.1115], ["Si", 0.8333, 0.8333, 0.1115], ["Si", 0.6667, 1.0, 0.1115], ["Si", 0.8333, 0.3333, 0.1115], ["Si", 0.0, 0.6667, 0.1115], ["Si", 0.0, 0.1667, 0.1115], ["C", 0.1667, 0.6667, 0.1254], ["C", 0.3333, 0.0, 0.1254], ["C", 0.1667, 0.1667, 0.1254], ["C", 0.3333, 0.5, 0.1254], ["C", 0.5, 0.8333, 0.1254], ["C", 0.5, 0.3333, 0.1254], ["C", 0.6667, 0.6667, 0.1254], ["C", 0.8333, 0.0, 0.1254], ["C", 0.6667, 0.1667, 0.1254], ["C", 0.8333, 0.5, 0.1254], ["C", 0.0, 0.8333, 0.1254], ["C", 0.0, 0.3333, 0.1254], ["Si", 0.1667, 0.6667, 0.1672], ["Si", 0.3333, 0.0, 0.1672], ["Si", 0.1667, 0.1667, 0.1672], ["Si", 0.3333, 0.5, 0.1672], ["Si", 0.5, 0.8333, 0.1672], ["Si", 0.5, 0.3333, 0.1672], ["Si", 0.6667, 0.6667, 0.1672], ["Si", 0.8333, 0.0, 0.1672], ["Si", 0.6667, 0.1667, 0.1672], ["Si", 0.8333, 0.5, 0.1672], ["Si", 0.0, 0.8333, 0.1672], ["Si", 0.0, 0.3333, 0.1672], ["C", 1.0, 0.5, 0.181], ["C", 0.1667, 0.8333, 0.181], ["C", 0.0, 0.0, 0.181], ["C", 0.1667, 0.3333, 0.181], ["C", 0.3333, 0.6667, 0.181], ["C", 0.3333, 0.1667, 0.181], ["C", 0.5, 0.5, 0.181], ["C", 0.6667, 0.8333, 0.181], ["C", 0.5, 1.0, 0.181], ["C", 0.6667, 0.3333, 0.181], ["C", 0.8333, 0.6667, 0.181], ["C", 0.8333, 0.1667, 0.181], ["Si", 1.0, 0.5, 0.2229], ["Si", 0.1667, 0.8333, 0.2229], ["Si", 0.0, 0.0, 0.2229], ["Si", 0.1667, 0.3333, 0.2229], ["Si", 0.3333, 0.6667, 0.2229], ["Si", 0.3333, 0.1667, 0.2229], ["Si", 0.5, 0.5, 0.2229], ["Si", 0.6667, 0.8333, 0.2229], ["Si", 0.5, 1.0, 0.2229], ["Si", 0.6667, 0.3333, 0.2229], ["Si", 0.8333, 0.6667, 0.2229], ["Si", 0.8333, 0.1667, 0.2229], ["C", 0.1667, 0.6667, 0.2369], ["C", 0.3333, 0.0, 0.2369], ["C", 0.1667, 0.1667, 0.2369], ["C", 0.3333, 0.5, 0.2369], ["C", 0.5, 0.8333, 0.2369], ["C", 0.5, 0.3333, 0.2369], ["C", 0.6667, 0.6667, 0.2369], ["C", 0.8333, 0.0, 0.2369], ["C", 0.6667, 0.1667, 0.2369], ["C", 0.8333, 0.5, 0.2369], ["C", 0.0, 0.8333, 0.2369], ["C", 0.0, 0.3333, 0.2369], ["H", 0.1667, 0.6667, 0.2605], ["H", 0.3333, 0.0, 0.2605], ["H", 0.1667, 0.1667, 0.2605], ["H", 0.3333, 0.5, 0.2605], ["H", 0.5, 0.8333, 0.2605], ["H", 0.5, 0.3333, 0.2605], ["H", 0.6667, 0.6667, 0.2605], ["H", 0.8333, 0.0, 0.2605], ["H", 0.6667, 0.1667, 0.2605], ["H", 0.8333, 0.5, 0.2605], ["H", 0.0, 0.8333, 0.2605], ["H", 0.0, 0.3333, 0.2605], ["Hf", 0.8129, 0.8123, 0.6733], ["Mg", 0.8474, 0.8725, 0.7765], ["Mg", 0.0891, 0.6375, 0.8751], ["O", 0.6703, 0.1627, 0.6928], ["Hf", 0.6518, 0.1421, 0.9364], ["O", 0.989, 0.9957, 0.644], ["Mg", 0.4914, 0.6835, 0.6734], ["Hf", 0.0963, 0.4463, 0.8005], ["Hf", 0.2341, 0.1272, 0.7259], ["Mg", 0.8313, 0.3753, 0.7582], ["O", 0.017, 0.0088, 0.9626], ["O", 0.6808, 0.7283, 0.8025], ["O", 0.1637, 0.3337, 0.6429], ["O", 0.8104, 0.3288, 0.9129], ["O", 0.6946, 0.8676, 0.7515], ["O", 0.4714, 0.9994, 0.9108], ["Mg", 0.328, 0.8372, 0.6663], ["O", 0.1219, 0.4781, 0.8883], ["O", 0.4905, 0.5589, 0.8627], ["O", 0.5044, 0.0102, 0.9665], ["O", 0.8139, 0.2299, 0.8538], ["O", 0.6571, 0.8305, 0.6436], ["O", 0.158, 0.1625, 0.6886], ["O", 0.8103, 0.9969, 0.6918], ["Mg", 0.6239, 0.4992, 0.7204], ["O", 0.8251, 0.525, 0.7301], ["Hf", 0.6821, 0.026, 0.7231], ["O", 0.6305, 0.2967, 0.7806], ["Mg", 0.1388, 0.9527, 0.7821], ["O", 0.5337, 0.518, 0.759], ["O", 0.5022, 0.9822, 0.7505], ["O", 0.3227, 0.5048, 0.6895], ["O", 0.996, 0.6678, 0.9105], ["Mg", 0.0008, 0.18, 0.7558], ["Hf", 0.1877, 0.4739, 0.7242], ["O", 0.1707, 0.8417, 0.9626], ["Hf", 0.6151, 0.0499, 0.869], ["O", 0.0886, 0.244, 0.859], ["Mg", 0.1542, 0.5091, 0.6635], ["O", 0.7374, 0.0663, 0.9051], ["O", 0.3343, 0.1595, 0.7695], ["Hf", 0.5869, 0.7478, 0.8385], ["O", 0.9931, 0.9611, 0.8097], ["Hf", 0.0179, 0.6959, 0.7185], ["O", 0.3295, 0.6728, 0.6435], ["O", 0.8918, 0.4174, 0.8034], ["O", 0.4484, 0.3098, 0.7031], ["Hf", 0.4801, 0.0869, 0.7832], ["O", 0.6822, 0.8425, 0.9632], ["O", 0.9883, 0.8336, 0.6949], ["Hf", 0.9518, 0.2815, 0.89], ["Hf", 0.5649, 0.413, 0.8733], ["Hf", 0.9505, 0.0931, 0.832], ["O", 0.1759, 0.0188, 0.9122], ["Hf", 0.8484, 0.505, 0.9347], ["O", 0.4938, 0.8612, 0.694], ["Mg", 0.3388, 0.8322, 0.7268], ["O", 0.2959, 0.4446, 0.8009], ["O", 0.9865, 0.4895, 0.6431], ["O", 0.8084, 0.1471, 0.9633], ["O", 0.9952, 0.2256, 0.7985], ["O", 0.3519, 0.6608, 0.7445], ["Hf", 0.522, 0.7008, 0.7686], ["O", 0.0633, 0.4752, 0.7587], ["Hf", 0.1902, 0.1999, 0.9338], ["Mg", 0.8302, 0.3287, 0.6682], ["O", 0.4898, 0.0045, 0.643], ["O", 0.477, 0.8385, 0.8606], ["Mg", 0.2743, 0.4269, 0.8758], ["O", 0.009, 0.1712, 0.9161], ["Mg", 0.1534, 0.9869, 0.6665], ["O", 0.7555, 0.4792, 0.8559], ["O", 0.3434, 0.1892, 0.9628], ["O", 0.8343, 0.1685, 0.643], ["Mg", 0.9885, 0.1697, 0.6708], ["O", 0.9804, 0.4963, 0.9641], ["O", 0.5206, 0.5211, 0.9643], ["O", 0.2051, 0.308, 0.7413], ["O", 0.227, 0.8452, 0.8666], ["O", 0.842, 0.6674, 0.9631], ["O", 0.5735, 0.0886, 0.8227], ["Mg", 0.656, 0.0046, 0.6627], ["O", 0.3343, 0.1718, 0.6439], ["Mg", 0.35, 0.8498, 0.9433], ["O", 0.4534, 0.7567, 0.8068], ["Mg", 0.5023, 0.3624, 0.9422], ["O", 0.0222, 0.3603, 0.6941], ["Hf", 0.3413, 0.3451, 0.6697], ["O", 0.1745, 0.6671, 0.7001], ["O", 0.3392, 0.6877, 0.9629], ["Mg", 0.5026, 0.1686, 0.6738], ["O", 0.6602, 0.3227, 0.6453], ["O", 0.2909, 0.9392, 0.8034], ["O", 0.6613, 0.3258, 0.9622], ["O", 0.3024, 0.0089, 0.7003], ["O", 0.8393, 0.8333, 0.9171], ["Hf", 0.0176, 0.8473, 0.9317], ["Hf", 0.3146, 0.8107, 0.8313], ["O", 0.1757, 0.8453, 0.6431], ["Mg", 0.8373, 0.9993, 0.9366], ["O", 0.3554, 0.3292, 0.9051], ["Hf", 0.4179, 0.3646, 0.7885], ["O", 0.1406, 0.8176, 0.7502], ["O", 0.6494, 0.6637, 0.6959], ["O", 0.0412, 0.0166, 0.751], ["O", 0.824, 0.1866, 0.7474], ["O", 0.6577, 0.4934, 0.9147], ["O", 0.4854, 0.5006, 0.6426], ["O", 0.5311, 0.2007, 0.8734], ["O", 0.7498, 0.9519, 0.8484], ["Hf", 0.711, 0.3236, 0.8258], ["O", 0.1552, 0.6069, 0.8314], ["Mg", 0.3302, 0.0314, 0.8877], ["Mg", 0.6742, 0.6804, 0.9402], ["O", 0.1782, 0.3295, 0.964], ["O", 0.8245, 0.6818, 0.6428], ["O", 0.5062, 0.3484, 0.826]]}, "structure_after_r2scan": {"lattice_angstrom": [[9.228, 5.328, 0.0], [-9.228, 5.328, 0.0], [0.0, 0.0, 45.182]], "sites_fractional": [["Si", 0.9948, 0.4974, 0.6071], ["Si", 0.1644, 0.8303, 0.606], ["Si", 0.9954, 0.9964, 0.6063], ["Si", 0.1635, 0.3305, 0.6063], ["Si", 0.3305, 0.6655, 0.6066], ["Si", 0.3327, 0.1657, 0.6058], ["Si", 0.4963, 0.4983, 0.6067], ["Si", 0.6626, 0.8295, 0.606], ["Si", 0.497, 0.0009, 0.6061], ["Si", 0.6656, 0.3316, 0.6085], ["Si", 0.8312, 0.6662, 0.6071], ["Si", 0.8324, 0.1657, 0.6062], ["C", 0.1636, 0.6635, 0.5928], ["C", 0.3312, 0.9993, 0.5922], ["C", 0.1642, 0.1641, 0.593], ["C", 0.3303, 0.4986, 0.5928], ["C", 0.4974, 0.8326, 0.593], ["C", 0.4994, 0.3328, 0.5934], ["C", 0.6633, 0.6642, 0.5929], ["C", 0.83, 0.9973, 0.5928], ["C", 0.6656, 0.166, 0.5928], ["C", 0.83, 0.499, 0.5935], ["C", 0.9982, 0.832, 0.5926], ["C", 0.9983, 0.332, 0.5926], ["Si", 0.1658, 0.6657, 0.551], ["Si", 0.3331, 0.0001, 0.5507], ["Si", 0.1661, 0.166, 0.5509], ["Si", 0.3326, 0.4998, 0.551], ["Si", 0.4995, 0.8331, 0.551], ["Si", 0.5004, 0.3334, 0.5512], ["Si", 0.666, 0.666, 0.551], ["Si", 0.8326, 0.9994, 0.5509], ["Si", 0.6665, 0.1668, 0.5511], ["Si", 0.8325, 0.4997, 0.5514], ["Si", 0.9997, 0.833, 0.5509], ["Si", 0.9997, 0.3332, 0.5509], ["C", 0.1667, 0.5, 0.537], ["C", 0.3333, 0.8333, 0.537], ["C", 0.1667, 1.0, 0.537], ["C", 0.3333, 0.3333, 0.537], ["C", 0.5, 0.6667, 0.537], ["C", 0.5, 0.1667, 0.537], ["C", 0.6667, 0.5, 0.537], ["C", 0.8333, 0.8333, 0.537], ["C", 0.6667, 1.0, 0.537], ["C", 0.8333, 0.3333, 0.537], ["C", 0.0, 0.6667, 0.537], ["C", 0.0, 0.1667, 0.537], ["Si", 0.1667, 0.5, 0.4951], ["Si", 0.3333, 0.8333, 0.4951], ["Si", 0.1667, 1.0, 0.4951], ["Si", 0.3333, 0.3333, 0.4951], ["Si", 0.5, 0.6667, 0.4951], ["Si", 0.5, 0.1667, 0.4951], ["Si", 0.6667, 0.5, 0.4951], ["Si", 0.8333, 0.8333, 0.4951], ["Si", 0.6667, 1.0, 0.4951], ["Si", 0.8333, 0.3333, 0.4951], ["Si", 0.0, 0.6667, 0.4951], ["Si", 0.0, 0.1667, 0.4951], ["C", 0.1667, 0.6667, 0.4811], ["C", 0.3333, 0.0, 0.4811], ["C", 0.1667, 0.1667, 0.4811], ["C", 0.3333, 0.5, 0.4811], ["C", 0.5, 0.8333, 0.4811], ["C", 0.5, 0.3333, 0.4811], ["C", 0.6667, 0.6667, 0.4811], ["C", 0.8333, 0.0, 0.4811], ["C", 0.6667, 0.1667, 0.4811], ["C", 0.8333, 0.5, 0.4811], ["C", 0.0, 0.8333, 0.4811], ["C", 0.0, 0.3333, 0.4811], ["Si", 0.1667, 0.6667, 0.4393], ["Si", 0.3333, 0.0, 0.4393], ["Si", 0.1667, 0.1667, 0.4393], ["Si", 0.3333, 0.5, 0.4393], ["Si", 0.5, 0.8333, 0.4393], ["Si", 0.5, 0.3333, 0.4393], ["Si", 0.6667, 0.6667, 0.4393], ["Si", 0.8333, 0.0, 0.4393], ["Si", 0.6667, 0.1667, 0.4393], ["Si", 0.8333, 0.5, 0.4393], ["Si", 0.0, 0.8333, 0.4393], ["Si", 0.0, 0.3333, 0.4393], ["C", 1.0, 0.5, 0.4255], ["C", 0.1667, 0.8333, 0.4255], ["C", 0.0, 0.0, 0.4255], ["C", 0.1667, 0.3333, 0.4255], ["C", 0.3333, 0.6667, 0.4255], ["C", 0.3333, 0.1667, 0.4255], ["C", 0.5, 0.5, 0.4255], ["C", 0.6667, 0.8333, 0.4255], ["C", 0.5, 1.0, 0.4255], ["C", 0.6667, 0.3333, 0.4255], ["C", 0.8333, 0.6667, 0.4255], ["C", 0.8333, 0.1667, 0.4255], ["Si", 1.0, 0.5, 0.3836], ["Si", 0.1667, 0.8333, 0.3836], ["Si", 0.0, 0.0, 0.3836], ["Si", 0.1667, 0.3333, 0.3836], ["Si", 0.3333, 0.6667, 0.3836], ["Si", 0.3333, 0.1667, 0.3836], ["Si", 0.5, 0.5, 0.3836], ["Si", 0.6667, 0.8333, 0.3836], ["Si", 0.5, 1.0, 0.3836], ["Si", 0.6667, 0.3333, 0.3836], ["Si", 0.8333, 0.6667, 0.3836], ["Si", 0.8333, 0.1667, 0.3836], ["C", 0.1667, 0.6667, 0.3697], ["C", 0.3333, 0.0, 0.3697], ["C", 0.1667, 0.1667, 0.3697], ["C", 0.3333, 0.5, 0.3697], ["C", 0.5, 0.8333, 0.3697], ["C", 0.5, 0.3333, 0.3697], ["C", 0.6667, 0.6667, 0.3697], ["C", 0.8333, 0.0, 0.3697], ["C", 0.6667, 0.1667, 0.3697], ["C", 0.8333, 0.5, 0.3697], ["C", 0.0, 0.8333, 0.3697], ["C", 0.0, 0.3333, 0.3697], ["H", 0.1667, 0.6667, 0.346], ["H", 0.3333, 0.0, 0.346], ["H", 0.1667, 0.1667, 0.346], ["H", 0.3333, 0.5, 0.346], ["H", 0.5, 0.8333, 0.346], ["H", 0.5, 0.3333, 0.346], ["H", 0.6667, 0.6667, 0.346], ["H", 0.8333, 0.0, 0.346], ["H", 0.6667, 0.1667, 0.346], ["H", 0.8333, 0.5, 0.346], ["H", 0.0, 0.8333, 0.346], ["H", 0.0, 0.3333, 0.346], ["Si", 0.0011, 0.4995, 0.9999], ["Si", 0.1679, 0.833, 0.9993], ["Si", 0.0043, 0.002, 0.0], ["Si", 0.1706, 0.3355, 0.9998], ["Si", 0.3354, 0.6697, 0.9979], ["Si", 0.3353, 0.1693, 0.9999], ["Si", 0.5031, 0.5063, 0.0001], ["Si", 0.6693, 0.836, 0.9992], ["Si", 0.5013, 0.0002, 0.0024], ["Si", 0.6667, 0.332, 0.0006], ["Si", 0.8354, 0.6666, 0.0004], ["Si", 0.8326, 0.1647, 1.0], ["C", 0.1672, 0.6669, 0.0133], ["C", 0.3332, 0.0009, 0.0137], ["C", 0.1689, 0.1674, 0.014], ["C", 0.3353, 0.5032, 0.0133], ["C", 0.5026, 0.8341, 0.014], ["C", 0.502, 0.3357, 0.0134], ["C", 0.6706, 0.67, 0.0139], ["C", 0.8369, 0.0014, 0.0135], ["C", 0.6686, 0.1683, 0.0144], ["C", 0.8331, 0.4991, 0.0137], ["C", 0.0017, 0.8338, 0.0132], ["C", 0.0008, 0.3325, 0.013], ["Si", 0.1669, 0.6667, 0.0552], ["Si", 0.3326, 0.9998, 0.0557], ["Si", 0.167, 0.1666, 0.0557], ["Si", 0.3336, 0.501, 0.0552], ["Si", 0.5003, 0.8327, 0.0556], ["Si", 0.5002, 0.3337, 0.0556], ["Si", 0.6673, 0.6675, 0.0556], ["Si", 0.834, 0.0002, 0.0555], ["Si", 0.6673, 0.1672, 0.0561], ["Si", 0.8329, 0.4997, 0.0557], ["Si", 0.0002, 0.8333, 0.0555], ["Si", 0.0002, 0.333, 0.0553], ["C", 0.1667, 0.5, 0.0695], ["C", 0.3333, 0.8333, 0.0695], ["C", 0.1667, 1.0, 0.0695], ["C", 0.3333, 0.3333, 0.0695], ["C", 0.5, 0.6667, 0.0695], ["C", 0.5, 0.1667, 0.0695], ["C", 0.6667, 0.5, 0.0695], ["C", 0.8333, 0.8333, 0.0695], ["C", 0.6667, 1.0, 0.0695], ["C", 0.8333, 0.3333, 0.0695], ["C", 0.0, 0.6667, 0.0695], ["C", 0.0, 0.1667, 0.0695], ["Si", 0.1667, 0.5, 0.1115], ["Si", 0.3333, 0.8333, 0.1115], ["Si", 0.1667, 1.0, 0.1115], ["Si", 0.3333, 0.3333, 0.1115], ["Si", 0.5, 0.6667, 0.1115], ["Si", 0.5, 0.1667, 0.1115], ["Si", 0.6667, 0.5, 0.1115], ["Si", 0.8333, 0.8333, 0.1115], ["Si", 0.6667, 1.0, 0.1115], ["Si", 0.8333, 0.3333, 0.1115], ["Si", 0.0, 0.6667, 0.1115], ["Si", 0.0, 0.1667, 0.1115], ["C", 0.1667, 0.6667, 0.1254], ["C", 0.3333, 0.0, 0.1254], ["C", 0.1667, 0.1667, 0.1254], ["C", 0.3333, 0.5, 0.1254], ["C", 0.5, 0.8333, 0.1254], ["C", 0.5, 0.3333, 0.1254], ["C", 0.6667, 0.6667, 0.1254], ["C", 0.8333, 0.0, 0.1254], ["C", 0.6667, 0.1667, 0.1254], ["C", 0.8333, 0.5, 0.1254], ["C", 0.0, 0.8333, 0.1254], ["C", 0.0, 0.3333, 0.1254], ["Si", 0.1667, 0.6667, 0.1672], ["Si", 0.3333, 0.0, 0.1672], ["Si", 0.1667, 0.1667, 0.1672], ["Si", 0.3333, 0.5, 0.1672], ["Si", 0.5, 0.8333, 0.1672], ["Si", 0.5, 0.3333, 0.1672], ["Si", 0.6667, 0.6667, 0.1672], ["Si", 0.8333, 0.0, 0.1672], ["Si", 0.6667, 0.1667, 0.1672], ["Si", 0.8333, 0.5, 0.1672], ["Si", 0.0, 0.8333, 0.1672], ["Si", 0.0, 0.3333, 0.1672], ["C", 1.0, 0.5, 0.181], ["C", 0.1667, 0.8333, 0.181], ["C", 0.0, 0.0, 0.181], ["C", 0.1667, 0.3333, 0.181], ["C", 0.3333, 0.6667, 0.181], ["C", 0.3333, 0.1667, 0.181], ["C", 0.5, 0.5, 0.181], ["C", 0.6667, 0.8333, 0.181], ["C", 0.5, 1.0, 0.181], ["C", 0.6667, 0.3333, 0.181], ["C", 0.8333, 0.6667, 0.181], ["C", 0.8333, 0.1667, 0.181], ["Si", 1.0, 0.5, 0.2229], ["Si", 0.1667, 0.8333, 0.2229], ["Si", 0.0, 0.0, 0.2229], ["Si", 0.1667, 0.3333, 0.2229], ["Si", 0.3333, 0.6667, 0.2229], ["Si", 0.3333, 0.1667, 0.2229], ["Si", 0.5, 0.5, 0.2229], ["Si", 0.6667, 0.8333, 0.2229], ["Si", 0.5, 1.0, 0.2229], ["Si", 0.6667, 0.3333, 0.2229], ["Si", 0.8333, 0.6667, 0.2229], ["Si", 0.8333, 0.1667, 0.2229], ["C", 0.1667, 0.6667, 0.2369], ["C", 0.3333, 0.0, 0.2369], ["C", 0.1667, 0.1667, 0.2369], ["C", 0.3333, 0.5, 0.2369], ["C", 0.5, 0.8333, 0.2369], ["C", 0.5, 0.3333, 0.2369], ["C", 0.6667, 0.6667, 0.2369], ["C", 0.8333, 0.0, 0.2369], ["C", 0.6667, 0.1667, 0.2369], ["C", 0.8333, 0.5, 0.2369], ["C", 0.0, 0.8333, 0.2369], ["C", 0.0, 0.3333, 0.2369], ["H", 0.1667, 0.6667, 0.2605], ["H", 0.3333, 0.0, 0.2605], ["H", 0.1667, 0.1667, 0.2605], ["H", 0.3333, 0.5, 0.2605], ["H", 0.5, 0.8333, 0.2605], ["H", 0.5, 0.3333, 0.2605], ["H", 0.6667, 0.6667, 0.2605], ["H", 0.8333, 0.0, 0.2605], ["H", 0.6667, 0.1667, 0.2605], ["H", 0.8333, 0.5, 0.2605], ["H", 0.0, 0.8333, 0.2605], ["H", 0.0, 0.3333, 0.2605], ["Hf", 0.8129, 0.8119, 0.6724], ["Mg", 0.8218, 0.8514, 0.7767], ["Mg", 0.1033, 0.6391, 0.8741], ["O", 0.6717, 0.1554, 0.693], ["Hf", 0.6524, 0.1375, 0.9365], ["O", 0.9903, 0.9939, 0.6432], ["Mg", 0.4883, 0.6725, 0.6728], ["Hf", 0.0894, 0.4477, 0.7995], ["Hf", 0.174, 0.0275, 0.7229], ["Mg", 0.8256, 0.3502, 0.7514], ["O", 0.0151, 0.0035, 0.9627], ["O", 0.6655, 0.7014, 0.8019], ["O", 0.1629, 0.3263, 0.6431], ["O", 0.8055, 0.3237, 0.9123], ["O", 0.6672, 0.8457, 0.752], ["O", 0.4717, 0.9981, 0.91], ["Mg", 0.3292, 0.8365, 0.6658], ["O", 0.111, 0.466, 0.8873], ["O", 0.4717, 0.5316, 0.8611], ["O", 0.5024, 0.0074, 0.9661], ["O", 0.7985, 0.2062, 0.8535], ["O", 0.6593, 0.8274, 0.6432], ["O", 0.1599, 0.1475, 0.6903], ["O", 0.809, 0.9901, 0.6916], ["Mg", 0.6245, 0.4923, 0.7171], ["O", 0.822, 0.5091, 0.7252], ["Hf", 0.6707, 0.0102, 0.7233], ["O", 0.6625, 0.2618, 0.7798], ["Mg", 0.1146, 0.9303, 0.7831], ["O", 0.5147, 0.4963, 0.7546], ["O", 0.4924, 0.9853, 0.7494], ["O", 0.3205, 0.4923, 0.6913], ["O", 0.9973, 0.663, 0.9098], ["Mg", 0.993, 0.1586, 0.7569], ["Hf", 0.177, 0.4605, 0.7245], ["O", 0.1685, 0.8381, 0.9625], ["Hf", 0.6034, 0.0234, 0.8692], ["O", 0.0764, 0.2261, 0.8595], ["Mg", 0.1561, 0.5009, 0.6634], ["O", 0.7347, 0.057, 0.9057], ["O", 0.3053, 0.1229, 0.7597], ["Hf", 0.5762, 0.7263, 0.8378], ["O", 0.9741, 0.9498, 0.81], ["Hf", 0.0114, 0.6794, 0.7147], ["O", 0.3293, 0.6675, 0.6434], ["O", 0.8969, 0.4126, 0.8111], ["O", 0.4796, 0.3147, 0.6968], ["Hf", 0.4591, 0.0886, 0.7825], ["O", 0.6819, 0.8398, 0.9633], ["O", 0.9981, 0.8416, 0.6952], ["Hf", 0.9428, 0.2686, 0.8893], ["Hf", 0.5569, 0.406, 0.8762], ["Hf", 0.9357, 0.0855, 0.8314], ["O", 0.1725, 0.0146, 0.9122], ["Hf", 0.8531, 0.5011, 0.9349], ["O", 0.4926, 0.85, 0.6936], ["Mg", 0.3386, 0.8238, 0.7258], ["O", 0.3013, 0.4603, 0.7974], ["O", 0.9893, 0.4858, 0.6431], ["O", 0.8082, 0.1447, 0.9634], ["O", 0.9997, 0.225, 0.7985], ["O", 0.3363, 0.6509, 0.7452], ["Hf", 0.4999, 0.674, 0.7694], ["O", 0.0463, 0.4722, 0.758], ["Hf", 0.1867, 0.1953, 0.9346], ["Mg", 0.831, 0.3229, 0.6677], ["O", 0.4927, 0.0017, 0.6427], ["O", 0.4688, 0.813, 0.8626], ["Mg", 0.262, 0.413, 0.8749], ["O", 0.0064, 0.1693, 0.9169], ["Mg", 0.1594, 0.9867, 0.6618], ["O", 0.7098, 0.4655, 0.8477], ["O", 0.3409, 0.1846, 0.9632], ["O", 0.8347, 0.1631, 0.6427], ["Mg", 0.99, 0.1636, 0.6707], ["O", 0.983, 0.4925, 0.964], ["O", 0.52, 0.5182, 0.9643], ["O", 0.1924, 0.3016, 0.7459], ["O", 0.2342, 0.848, 0.8661], ["O", 0.8419, 0.6625, 0.9629], ["O", 0.5378, 0.0545, 0.8254], ["Mg", 0.6579, 0.0007, 0.6628], ["O", 0.3322, 0.1661, 0.643], ["Mg", 0.3479, 0.8476, 0.9431], ["O", 0.4546, 0.7531, 0.8072], ["Mg", 0.5014, 0.357, 0.9436], ["O", 0.0186, 0.3501, 0.6941], ["Hf", 0.3436, 0.3342, 0.671], ["O", 0.1687, 0.6506, 0.6992], ["O", 0.3391, 0.6861, 0.9627], ["Mg", 0.5123, 0.1706, 0.6724], ["O", 0.6657, 0.3199, 0.6444], ["O", 0.2715, 0.9179, 0.8005], ["O", 0.6624, 0.3232, 0.9622], ["O", 0.295, 0.9749, 0.696], ["O", 0.8381, 0.8276, 0.9171], ["Hf", 0.0167, 0.842, 0.9314], ["Hf", 0.3241, 0.818, 0.8301], ["O", 0.1732, 0.8356, 0.6418], ["Mg", 0.8376, 0.9949, 0.9372], ["O", 0.35, 0.3245, 0.9063], ["Hf", 0.3612, 0.3341, 0.777], ["O", 0.1288, 0.8187, 0.7454], ["O", 0.6542, 0.6633, 0.6951], ["O", 0.0013, 0.9779, 0.752], ["O", 0.8269, 0.1675, 0.7455], ["O", 0.6582, 0.488, 0.915], ["O", 0.4806, 0.4944, 0.643], ["O", 0.5165, 0.2001, 0.8721], ["O", 0.7352, 0.9343, 0.8475], ["Hf", 0.6958, 0.2994, 0.8239], ["O", 0.1665, 0.6112, 0.8308], ["Mg", 0.3278, 0.0324, 0.887], ["Mg", 0.6746, 0.6775, 0.941], ["O", 0.177, 0.3267, 0.9642], ["O", 0.8298, 0.6818, 0.6428], ["O", 0.4543, 0.2666, 0.8071]]}, "definitions": "The barrier for holes is the channel's valence edge less the insulator's, and that for electrons is the insulator's conduction edge less the channel's. By our own rule, the glass's valence edge passes over one filled level for every 20 anions, which in oxides usually puts it 0.2 to 0.7 eV under the highest, and with nitrogen can put it further. Its conduction edge passes over up to as many empty levels that are spread over fewer than ten atoms.", "run_times": ["r²SCAN and HSE06 on the channel's crystal (8 atoms): 8 s on 16 vCPUs (Intel Xeon).", "melt, quench and vibrations of the glass with PET-MAD, 6 runs (110 atoms): 1,648 to 2,528 s each on 4 vCPUs (AMD EPYC).", "r²SCAN relaxation of the glass in the DFT code, 6 runs (110 atoms): 123 to 495 s each on 16 vCPUs (AMD EPYC, Intel Xeon).", "levels of the glass in the DFT code, once with HSE06 and twice with dielectric-dependent PBE0, 6 runs (110 atoms): 381 to 506 s each on 16 vCPUs (AMD EPYC).", "melt and quench of the insulator on the channel with PET-MAD, 10 runs (285 atoms): 693 to 1,690 s each on 16 vCPUs (AMD EPYC, Intel Xeon).", "r²SCAN relaxation of the stack in the DFT code, 10 runs (381 atoms): 191 to 573 s each on 16 vCPUs (AMD EPYC, Intel Xeon)."]}